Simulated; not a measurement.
{"title": "Electromigration barriers: the Cu adatom on CuAl2(211)", "crystal": {"formula": "CuAl2", "structure": "θ phase", "space group": "I4/mcm (140)", "r²SCAN conventional cell's edges in Å, and its angles": [6.002, 6.002, 4.799, 90.0, 90.0, 90.0]}, "face": "An ideal cut, bare and relaxed, with no search for a reconstruction or segregation. It has Al outermost. Of this plane's 5 ideal cuts it's the lowest in r²SCAN, at the exact composition. Those cuts are all between whole layers. A face with only part of its top layer wasn't among them, and can be lower.", "method": "Plane-wave PAW DFT, in a periodic slab of 92 atoms, 7.6 Å thick, with its lowest layers held, about 15 Å of vacuum and a dipole correction, at the perfect crystal's lattice at 0 K, with no spin–orbit coupling or zero-point energy. The learned potential PET-MAD proposed the starting structures, and gives none of the values. Structures and vibrations are r²SCAN's, without spin, with 0.25 eV of Gaussian smearing and k-points about 0.20 Å⁻¹ apart. Energies are single points on an interpolated mesh that is twice as fine, extrapolated from 0.15 eV of smearing to none, each with a search for lower electronic and magnetic states at 0.41 Å⁻¹. PBEsol and RPBE take those structures, scaled to their own volumes of the crystal. The smooth cutoff's middle is 450 eV in r²SCAN and 360 eV in the others. The vibrations of form 2, form 3 and form 4 were run separately, in 27 minutes on an H100, and aren't among its listed runs.", "lab_check": "This method missed its lab check. The main method differed from 11 measured barriers of a metal's own adatom, on faces of Al, Cu, Ir, Rh and W, by 22% on average (9 too high), and gave no value for 1 more. Our limit for passing is 20%. Vacancies, formation energies and compounds' faces are unchecked.", "our_tests": "In r²SCAN, on pure metals, larger slabs moved 47 defects' easiest barriers on average by 5% of their mean size (0.29 eV at most, and 8 by over 10%), their formation energies by 10% (0.22 eV, and 22), and 39 activation energies by 4% (0.28 eV, and 7). Denser k-points moved barriers and activation energies by under 1% on average, and δD's prefactor by up to twofold. Compounds' faces weren't tested so. A search can miss a lower form or route. ", "about": "As this defect travels it carries 1 Cu atom with it. A migration barrier is the highest saddle of the lowest route found on which the defect advances without end, over the lowest form that has the same atoms, which needn't lie on that route. How much it carries depends on its number too, so the activation energy adds its formation energy, with atoms taken from or given to the bulk. That is an effective energy at 300 °C, with the chemical potentials that the bulk's single defects set at the exact composition. δD is its number per area in equilibrium, with its vibrations' entropy, times its diffusion coefficient and an atom's volume, on a terrace with no steps or thermal expansion. Neither δD nor the activation energy is given where it forms for under 0.15 eV in this slab, since a face with so cheap a defect wouldn't stay as it was cut. Rates are from classical harmonic transition-state theory, with the forms in equilibrium with each other, and are poor for barriers under about 0.15 eV. All methods use r²SCAN's vibrations of all the free atoms, in which any mode under 0.7 THz counts as that, but for a saddle's unstable one. Diffusion is that of a walk on the listed hops. A hop with no prefactor of its own takes that of r²SCAN's limiting one, and a form with no vibrations of its own takes the entropy of r²SCAN's lowest. The walk's count of parallel paths can be threefold off. The temperatures stand for a working chip, an accelerated test and the hottest step in making its wiring, at zero pressure. The current's force isn't calculated here. Lengths are in Å, volumes in Å³, charges in e and moments in μB. Bader charges are rough, and are left out where the program found their basins unstable.", "search": {"about": "The potential tried the extra atom's hops, alone and in exchange with a neighbour. The defect could have at most two further misplaced atoms or empty sites, within about 5 Å, and no deeper than 1.6 Å. It sought no saddle over 7 eV. r²SCAN screened the likely hops by single points, and refined the lowest routes by climbing-image elastic bands.", "on the potential": {"forms": 25, "elastic bands": 1158}, "in r²SCAN": {"single points": 57, "relaxations": 21, "elastic bands": 20}}, "effective formation energy of its lowest form, eV": {"RPBE": 0.03}, "supercell": [[11.0825, -7.5683, 0.0], [8.4187, 7.5683, 0.0], [0.0, 0.0, 23.0]], "top layers of the clean face, in r²SCAN": {"Al": {}, "Cu": {}}, "forms, with energies over each method's lowest": [{"form": 1, "energy, eV": {"r²SCAN": 0.0, "PBEsol": 0.0, "RPBE": 0.0}, "in r²SCAN": {"parts": [{"part": "Cu adatom", "height over the top": 0.42, "straight beneath": "Al, 2.5 down", "neighbours": {"Al": "1 at 2.40, 1 at 2.46, 2 at 2.47, 1 at 2.53", "Cu": "1 at 2.41"}}], "structure": {"elements, in order": "Al20Cu12Al44Cu17", "positions": [[1.8424, 0.4244, 6.7126], [14.1107, -1.5122, 7.0334], [12.9296, -4.1057, 7.1379], [4.3648, 1.526, 7.4587], [10.4119, -3.6848, 9.0552], [6.7177, 0.4244, 6.7126], [7.9035, 6.0561, 7.0334], [6.7224, 3.4626, 7.1379], [9.2401, 1.526, 7.4587], [15.2872, -3.6848, 9.0552], [11.593, 0.4244, 6.7126], [4.3601, -1.5122, 7.0334], [11.5977, 3.4626, 7.1379], [14.1154, 1.526, 7.4587], [9.08, 3.8835, 9.0552], [16.4683, 0.4244, 6.7126], [9.2354, -1.5122, 7.0334], [8.0543, -4.1057, 7.1379], [10.572, -6.0423, 7.4587], [5.5366, -3.6848, 9.0552], [10.4919, -3.6737, 6.5], [11.6731, -1.9442, 7.6713], [12.8542, -0.2146, 8.8426], [15.3672, -3.6737, 6.5], [16.5484, -1.9442, 7.6713], [17.7295, -0.2146, 8.8426], [9.16, 3.8946, 6.5], [10.3412, 5.6241, 7.6713], [3.1036, -0.2146, 8.8426], [5.6166, -3.6737, 6.5], [6.7978, -1.9442, 7.6713], [7.9789, -0.2146, 8.8426], [12.9578, -5.6337, 9.3455], [10.4282, -0.614, 9.4335], [12.9412, -2.5814, 9.7494], [12.8044, -0.2177, 11.3562], [10.4551, -2.1428, 11.5702], [14.1296, -4.7011, 11.6535], [11.7955, -6.7035, 12.0432], [11.9133, -4.3894, 13.76], [3.1361, 1.3305, 13.8576], [11.6018, -1.1069, 13.8877], [14.4884, -3.2581, 14.0946], [6.7386, 1.934, 9.3392], [15.2969, -0.6227, 9.4323], [6.7242, 4.9922, 9.7644], [17.6798, -0.2199, 11.3789], [15.3153, -2.1449, 11.572], [7.9171, 2.8981, 11.5992], [5.5495, 0.9061, 12.1913], [5.7373, 3.0891, 13.7652], [7.9209, 1.3551, 13.8045], [16.4705, -1.0183, 13.8586], [8.252, 4.1582, 14.0825], [11.6167, 1.933, 9.3338], [9.0921, 6.9467, 9.4448], [11.6122, 4.987, 9.751], [3.1052, -0.2437, 11.3647], [9.1224, 5.4214, 11.5953], [12.7956, 2.8868, 11.5946], [10.4406, 0.9101, 12.1541], [10.6788, 3.1152, 13.7516], [12.8267, 1.37, 13.814], [1.9073, -1.2119, 13.9394], [13.207, 4.2182, 14.0587], [16.4941, 1.9297, 9.3615], [5.5495, -0.6133, 9.4254], [8.0646, -2.5881, 9.7366], [7.9276, -0.212, 11.3524], [5.5924, -2.1437, 11.5544], [9.273, -4.7015, 11.6848], [15.3048, 0.9023, 12.154], [7.1937, -4.4908, 13.7779], [9.4602, -6.1481, 13.9635], [6.7695, -1.1484, 13.8811], [9.5613, -3.1955, 14.1335], [4.3256, 1.514, 9.9887], [11.7143, -4.3244, 11.1546], [12.8963, -2.5677, 12.3059], [14.0657, -0.7856, 13.5433], [9.1983, 1.5194, 9.9769], [5.4926, 3.2453, 11.1699], [6.6779, 5.004, 12.3254], [7.8751, 6.6891, 13.5834], [14.0768, 1.5161, 9.9719], [10.375, 3.249, 11.1642], [11.5823, 5.001, 12.2947], [4.3825, -0.8568, 13.5312], [10.5159, -6.0444, 9.9746], [6.8449, -4.337, 11.1874], [8.0422, -2.5539, 12.2595], [9.2036, -0.7682, 13.5282], [0.79, 0.8982, 14.5146]]}}}, {"form": 2, "energy, eV": {"PBEsol": 0.22, "RPBE": 0.21}, "in r²SCAN": {"parts": [{"part": "Cu on Al's site", "site's depth under the top": 0.0}, {"part": "Al adatom", "height over the top": 0.96, "straight beneath": "Al, 2.9 down", "neighbours": {"Cu": "1 at 2.52", "Al": "1 at 2.66, 1 at 2.68, 2 at 2.71, 1 at 2.89"}}], "the parts' distances from each other, from an antisite's lattice site": [4.3], "other atoms far off any site, with that distance": [["Cu", 0.62]], "its vibrations' entropy over form 1's, in k": 2.7, "its share of these defects at 300 °C": 0.35}}, {"form": 3, "energy, eV": {"PBEsol": 0.21, "RPBE": 0.2}, "in r²SCAN": {"parts": [{"part": "Cu on Al's site", "site's depth under the top": 0.0}, {"part": "Al adatom", "height over the top": 0.97, "straight beneath": "Al, 2.9 down", "neighbours": {"Cu": "1 at 2.54", "Al": "1 at 2.66, 2 at 2.68, 1 at 2.75, 1 at 2.88"}}], "the parts' distances from each other, from an antisite's lattice site": [5.87], "its vibrations' entropy over form 1's, in k": 2.1, "its share of these defects at 300 °C": 0.17}}, {"form": 4, "energy, eV": {"r²SCAN": 0.15, "PBEsol": 0.21, "RPBE": 0.21}, "in r²SCAN": {"parts": [{"part": "Cu on Al's site", "site's depth under the top": 0.0}, {"part": "Al adatom", "height over the top": 0.91, "straight beneath": "Al, 2.8 down", "neighbours": {"Cu": "1 at 2.53", "Al": "1 at 2.65, 1 at 2.68, 1 at 2.71, 1 at 2.83, 1 at 2.84"}}], "the parts' distances from each other, from an antisite's lattice site": [4.42], "its vibrations' entropy over form 1's, in k": 2.2, "its share of these defects at 300 °C": 0.14}}, {"form": 5, "energy, eV": {"r²SCAN": 0.21, "PBEsol": 0.26, "RPBE": 0.26}, "in r²SCAN": {"parts": [{"part": "Cu on Al's site", "site's depth under the top": 0.2}, {"part": "Al adatom", "height over the top": 0.9, "straight beneath": "Al, 2.8 down", "neighbours": {"Cu": "1 at 2.48, 1 at 2.49", "Al": "2 at 2.67, 1 at 2.72, 1 at 2.84"}}], "the parts' distances from each other, from an antisite's lattice site": [2.48]}}, {"form": 6, "energy, eV": {"r²SCAN": 0.31, "PBEsol": 0.38, "RPBE": 0.32}, "in r²SCAN": {"parts": [{"part": "Cu on Al's site", "site's depth under the top": 0.3}, {"part": "Al adatom", "height over the top": 0.95, "straight beneath": "Al, 2.9 down", "neighbours": {"Cu": "1 at 2.53, 1 at 2.56", "Al": "3 at 2.65, 1 at 2.90"}}], "the parts' distances from each other, from an antisite's lattice site": [2.75]}}, {"form": 7, "energy, eV": {"r²SCAN": 0.34, "PBEsol": 0.37, "RPBE": 0.35}, "in r²SCAN": {"parts": [{"part": "Cu on Al's site", "site's depth under the top": 0.3}, {"part": "Al adatom", "height over the top": 0.86, "straight beneath": "Al, 2.8 down", "neighbours": {"Cu": "1 at 2.43, 1 at 2.67", "Al": "1 at 2.64, 1 at 2.74, 1 at 2.82, 1 at 2.87"}}], "the parts' distances from each other, from an antisite's lattice site": [2.53]}}, {"form": 8, "energy, eV": {"r²SCAN": 0.42, "PBEsol": 0.47, "RPBE": 0.4}, "in r²SCAN": {"parts": [{"part": "Cu adatom", "height over the top": -0.5, "straight beneath": "Cu, 3.6 down", "neighbours": {"Al": "1 at 2.37, 1 at 2.41, 1 at 2.45, 2 at 2.48", "Cu": "1 at 2.52"}}], "dumbbell": "Cu and Al share Al's site, 2.41 Å apart.", "other atoms far off any site, with that distance": [["Al", 1.23], ["Al", 0.86]]}}, {"form": 9, "energy, eV": {"r²SCAN": 0.46, "PBEsol": 0.52, "RPBE": 0.43}, "in r²SCAN": {"parts": [{"part": "Cu adatom", "height over the top": 0.11, "straight beneath": "Cu, 6.5 down", "neighbours": {"Al": "1 at 2.39, 1 at 2.42, 1 at 2.45, 1 at 2.77, 1 at 2.89", "Cu": "1 at 2.42, 1 at 2.74, 1 at 2.82"}}], "dumbbell": "Cu and Al share Al's site, 2.39 Å apart.", "other atoms far off any site, with that distance": [["Al", 1.34], ["Al", 0.85]]}}, {"form": 10, "energy, eV": {"r²SCAN": 0.66, "PBEsol": 0.71, "RPBE": 0.67}, "in r²SCAN": {"parts": [{"part": "Cu adatom", "height over the top": -0.66, "straight beneath": "Al, 4.4 down", "neighbours": {"Al": "3 at 2.41, 1 at 2.59, 1 at 2.64, 1 at 2.70", "Cu": "1 at 2.66, 1 at 2.75, 1 at 2.77, 1 at 2.81"}}], "dumbbell": "Cu and Al share Al's site, 2.40 Å apart.", "other atoms far off any site, with that distance": [["Al", 1.26], ["Al", 0.61]]}}, {"form": 11, "energy, eV": {"r²SCAN": 0.75, "PBEsol": 0.77, "RPBE": 0.74}, "in r²SCAN": {"parts": [{"part": "Cu on Al's site", "site's depth under the top": 0.0}, {"part": "Al adatom", "height over the top": 1.11, "straight beneath": "no atom", "neighbours": {"Cu": "1 at 2.44, 1 at 2.48, 1 at 3.02", "Al": "1 at 2.71, 1 at 2.73, 1 at 3.09"}}], "the parts' distances from each other, from an antisite's lattice site": [1.52], "other atoms far off any site, with that distance": [["Cu", 0.95]]}}, {"form": 12, "energy, eV": {"r²SCAN": 0.82, "PBEsol": 0.86, "RPBE": 0.75}, "in r²SCAN": {"parts": [{"part": "Cu adatom", "height over the top": -0.52, "straight beneath": "no atom", "neighbours": {"Al": "1 at 2.31, 1 at 2.33, 1 at 2.37, 1 at 2.40, 1 at 2.85", "Cu": "1 at 2.49, 1 at 2.59, 1 at 2.63"}}], "dumbbell": "Cu and Al share Al's site, 2.31 Å apart.", "other atoms far off any site, with that distance": [["Al", 1.25]]}}], "hops, with energies likewise": [{"hop": 1, "from form": 1, "to form": 7, "moves": ["Al goes 2.44 Å, from Al's site to off the sites", "Cu goes 2.35 Å, from off the sites to Al's site"], "saddle, eV": {"r²SCAN": 0.59, "PBEsol": 0.56, "RPBE": 0.55}}, {"hop": 2, "from form": 6, "to form": 8, "moves": ["Al goes 1.68 Å", "Cu goes 1.5 Å, from Al's site to off the sites"], "saddle, eV": {"r²SCAN": 0.61, "PBEsol": 0.64, "RPBE": 0.58}}, {"hop": 3, "from form": 8, "to form": 1, "moves": ["Cu goes 2.02 Å", "Al goes 1.4 Å, from off the sites to Al's site"], "saddle, eV": {"r²SCAN": 0.68, "PBEsol": 0.68, "RPBE": 0.57}}, {"hop": 4, "from form": 11, "to form": 10, "moves": ["Al goes 0.78 Å", "Al goes 0.69 Å"], "saddle, eV": {"r²SCAN": 0.75, "PBEsol": 0.77, "RPBE": 0.73}}, {"hop": 5, "from form": 11, "to form": 8, "moves": ["Cu goes 2.08 Å", "Al goes 1.73 Å, from off the sites to Al's site", "Al goes 1.51 Å, from Al's site to off the sites", "Al goes 0.99 Å, from Al's site to off the sites"], "saddle, eV": {"r²SCAN": 0.88, "PBEsol": 0.85, "RPBE": 0.8}}, {"hop": 6, "from form": 9, "to form": 12, "moves": ["Cu goes 1.49 Å", "Al goes 1.16 Å, from Al's site to off the sites"], "saddle, eV": {"r²SCAN": 0.89, "PBEsol": 0.94, "RPBE": 0.76}}, {"hop": 7, "from form": 10, "to form": 12, "moves": ["Al goes 1.22 Å"], "saddle, eV": {"r²SCAN": 0.93, "PBEsol": 0.93, "RPBE": 0.84}}, {"hop": 8, "from form": 8, "to form": 1, "moves": ["Cu goes 3.58 Å", "Al goes 1.27 Å, from off the sites to Al's site", "Al goes 0.73 Å, from off the sites to Al's site"], "saddle, eV": {"r²SCAN": 1.05, "PBEsol": 0.99, "RPBE": 0.96}, "r²SCAN Vineyard prefactor from form 1, THz": 43.0}, {"hop": 9, "from form": 7, "to form": 8, "moves": ["Al goes 3.39 Å", "Cu goes 1.3 Å, from Al's site to off the sites", "Al swings aside and back", "Al swings aside and back", "Al goes 0.94 Å, from Al's site to off the sites"], "saddle, eV": {"r²SCAN": 1.04, "PBEsol": 1.02, "RPBE": 0.95}, "r²SCAN Vineyard prefactor from form 1, THz": 11.0}, {"hop": 10, "from form": 9, "to form": 1, "moves": ["Cu goes 2.8 Å, from off the sites to Cu's site", "Cu goes 2.37 Å, from Cu's site to off the sites", "Al swings aside and back", "Al swings aside and back", "Al goes 1.26 Å, from off the sites to Al's site"], "saddle, eV": {"r²SCAN": 1.33, "PBEsol": 1.28, "RPBE": 1.12}, "r²SCAN Vineyard prefactor from form 1, THz": 430.0}, {"hop": 11, "from form": 1, "to form": 12, "moves": ["Cu goes 2.31 Å, from Cu's site to off the sites", "Cu goes 2.29 Å, from off the sites to Cu's site", "Al goes 1.18 Å, from Al's site to off the sites"], "saddle, eV": {"r²SCAN": 1.46, "PBEsol": 1.41, "RPBE": 1.25}, "r²SCAN Vineyard prefactor from form 1, THz": 220.0}], "directions": {"along [-111]": {"the hops in one period of r²SCAN's route, each in some orientation and sense": [9, 3, 1], "limiting hop": {"r²SCAN": 9, "PBEsol": 8, "RPBE": 9}, "migration barrier, eV": {"r²SCAN": 1.04, "PBEsol": 0.99, "RPBE": 0.95, "spread": "0.09 eV, or 9% of their mean size"}, "rates": {"r²SCAN unstable mode, i THz": 1.2, "r²SCAN Vineyard prefactor from form 1, in the fixed cell, THz": 11.0, "prefactor in a method with another limiting hop or lowest form, from r²SCAN's vibrations of those, as used, THz": {"PBEsol": 43.0}, "log10 of the passages over one such saddle each way, per second, over the number of defects in the lowest form": {"100 °C": {"r²SCAN": -1.1, "PBEsol": 0.3, "RPBE": 0.2, "spread": 1.4}, "300 °C": {"r²SCAN": 3.9, "PBEsol": 4.9, "RPBE": 4.6, "spread": 1.0}, "400 °C": {"r²SCAN": 5.2, "PBEsol": 6.2, "RPBE": 5.9, "spread": 1.0}}}, "log10 of the defect's own diffusion coefficient at 300 °C, in cm²/s": {"r²SCAN": -10.6, "PBEsol": -9.8, "RPBE": -9.4}, "limiting saddle, in r²SCAN": {"moving atoms": [{"element": "Al", "off the straight line": 0.5, "neighbours": {"Cu": "1 at 2.27, 1 at 2.32", "Al": "1 at 2.68, 2 at 2.82, 1 at 2.87"}}, {"element": "Cu", "off the straight line": 1.81, "neighbours": {"Al": "1 at 2.27, 2 at 2.33, 1 at 2.38, 1 at 2.84", "Cu": "1 at 2.53"}}, {"element": "Al", "off the straight line": 0.42, "neighbours": {"Cu": "1 at 2.34, 1 at 2.63, 1 at 2.69", "Al": "1 at 2.53, 1 at 2.81, 1 at 2.84, 1 at 2.86, 1 at 2.96"}}, {"element": "Al", "off the straight line": 0.62, "neighbours": {"Cu": "1 at 2.40, 1 at 2.56", "Al": "1 at 2.53, 1 at 2.69, 1 at 2.82, 1 at 2.93"}}, {"element": "Al", "off the straight line": 0.16, "neighbours": {"Cu": "2 at 2.48, 1 at 2.63", "Al": "1 at 2.68, 1 at 2.75, 1 at 2.97, 2 at 3.00, 1 at 3.02"}}], "structure": {"elements, in order": "Al20Cu12Al44Cu17", "positions": [[1.8424, 0.4244, 6.7126], [14.1107, -1.5122, 7.0334], [12.9296, -4.1057, 7.1379], [4.3648, 1.526, 7.4587], [10.4119, -3.6848, 9.0552], [6.7177, 0.4244, 6.7126], [7.9035, 6.0561, 7.0334], [6.7224, 3.4626, 7.1379], [9.2401, 1.526, 7.4587], [15.2872, -3.6848, 9.0552], [11.593, 0.4244, 6.7126], [4.3601, -1.5122, 7.0334], [11.5977, 3.4626, 7.1379], [14.1154, 1.526, 7.4587], [9.08, 3.8835, 9.0552], [16.4683, 0.4244, 6.7126], [9.2354, -1.5122, 7.0334], [8.0543, -4.1057, 7.1379], [10.572, -6.0423, 7.4587], [5.5366, -3.6848, 9.0552], [10.4919, -3.6737, 6.5], [11.6731, -1.9442, 7.6713], [12.8542, -0.2146, 8.8426], [15.3672, -3.6737, 6.5], [16.5484, -1.9442, 7.6713], [17.7295, -0.2146, 8.8426], [9.16, 3.8946, 6.5], [10.3412, 5.6241, 7.6713], [3.1036, -0.2146, 8.8426], [5.6166, -3.6737, 6.5], [6.7978, -1.9442, 7.6713], [7.9789, -0.2146, 8.8426], [12.9395, -5.6218, 9.3443], [10.4381, -0.6424, 9.4678], [12.9306, -2.5685, 9.8125], [12.7906, -0.2061, 11.372], [10.4676, -2.1324, 11.675], [14.1749, -4.7006, 11.5853], [11.8237, -6.5438, 12.5149], [11.1261, -4.1271, 13.7602], [11.508, -1.0137, 13.9367], [14.4236, -2.6524, 14.6038], [6.7265, 1.9305, 9.3203], [15.3084, -0.6282, 9.4699], [6.7238, 4.984, 9.7498], [17.7273, -0.2288, 11.3812], [15.2605, -2.1296, 11.6656], [7.8897, 2.8847, 11.5879], [5.4627, 0.8531, 12.1338], [5.2431, 3.1917, 13.6725], [7.5207, 1.4457, 13.8473], [16.4624, -1.0845, 13.9257], [8.1162, 4.1458, 14.0669], [11.6054, 1.9065, 9.3145], [9.086, 6.9544, 9.4244], [11.6096, 4.9638, 9.7053], [2.9603, -0.2804, 11.3462], [9.0683, 5.4118, 11.559], [12.7729, 2.8746, 11.5445], [10.4213, 0.9428, 12.1175], [10.5751, 3.1785, 13.695], [12.6788, 1.4556, 13.8264], [1.8603, -1.3869, 13.9041], [13.1566, 4.105, 14.014], [16.526, 1.9393, 9.3658], [5.55, -0.614, 9.4222], [8.0686, -2.5741, 9.747], [7.8862, -0.1574, 11.3872], [5.6243, -2.1475, 11.5586], [9.2696, -4.6579, 11.6797], [15.3486, 0.9311, 12.153], [7.2238, -4.3977, 13.8077], [9.2606, -6.2878, 13.8391], [6.7978, -1.287, 13.9973], [9.1836, -2.7007, 14.5341], [3.2615, 0.8978, 13.891], [4.3063, 1.4856, 9.9759], [11.7376, -4.3195, 11.2122], [12.8848, -2.5503, 12.4679], [13.9958, -0.562, 13.576], [9.1828, 1.5001, 9.9698], [5.479, 3.2436, 11.1134], [6.6012, 4.9912, 12.3062], [7.8799, 6.6711, 13.5507], [14.0982, 1.522, 9.9777], [10.333, 3.2394, 11.1251], [11.5794, 4.9614, 12.1851], [4.4364, -1.0698, 13.509], [10.5542, -6.0533, 10.0347], [6.8414, -4.3139, 11.2064], [8.0789, -2.4956, 12.2319], [9.0937, -0.4894, 13.5979], [2.3296, 2.9629, 13.8411]]}}}, "across [-111]": {"the hops in one period of r²SCAN's route, each in some orientation and sense": [10, 8, 5, 4, 7, 6], "limiting hop": {"r²SCAN": 10, "PBEsol": 10, "RPBE": 10}, "migration barrier, eV": {"r²SCAN": 1.33, "PBEsol": 1.28, "RPBE": 1.12, "spread": "0.21 eV, or 17% of their mean size"}, "rates": {"r²SCAN unstable mode, i THz": 1.5, "r²SCAN Vineyard prefactor from form 1, in the fixed cell, THz": 430.0, "log10 of the passages over one such saddle each way, per second, over the number of defects in the lowest form": {"100 °C": {"r²SCAN": -3.3, "PBEsol": -2.7, "RPBE": -0.5, "spread": 2.8}, "300 °C": {"r²SCAN": 3.0, "PBEsol": 3.3, "RPBE": 4.8, "spread": 1.8}, "400 °C": {"r²SCAN": 4.7, "PBEsol": 5.0, "RPBE": 6.3, "spread": 1.6}}}, "log10 of the defect's own diffusion coefficient at 300 °C, in cm²/s": {"r²SCAN": -11.7, "PBEsol": -11.0, "RPBE": -9.6}, "limiting saddle, in r²SCAN": {"moving atoms": [{"element": "Cu", "off the straight line": 1.47, "neighbours": {"Cu": "1 at 2.37, 1 at 2.43", "Al": "1 at 2.39, 1 at 2.51, 1 at 2.55, 1 at 2.59, 1 at 2.92"}}, {"element": "Cu", "off the straight line": 0.22, "neighbours": {"Cu": "1 at 2.37", "Al": "1 at 2.38, 1 at 2.41, 1 at 2.51, 1 at 2.60, 1 at 2.72"}}, {"element": "Al", "off the straight line": 1.04, "neighbours": {"Cu": "1 at 2.39, 1 at 2.63, 1 at 2.78", "Al": "1 at 2.54, 1 at 2.74, 1 at 2.82, 1 at 2.84, 1 at 2.87"}}, {"element": "Al", "off the straight line": 0.97, "neighbours": {"Al": "2 at 2.55, 1 at 2.76, 1 at 2.80, 1 at 2.82, 1 at 2.91"}}, {"element": "Al", "off the straight line": 0.34, "neighbours": {"Cu": "2 at 2.48, 2 at 2.60", "Al": "1 at 2.84, 1 at 2.89, 1 at 2.93, 1 at 3.06"}}], "structure": {"elements, in order": "Al20Cu12Al44Cu17", "positions": [[1.8424, 0.4244, 6.7126], [14.1107, -1.5122, 7.0334], [12.9296, -4.1057, 7.1379], [4.3648, 1.526, 7.4587], [10.4119, -3.6848, 9.0552], [6.7177, 0.4244, 6.7126], [7.9035, 6.0561, 7.0334], [6.7224, 3.4626, 7.1379], [9.2401, 1.526, 7.4587], [15.2872, -3.6848, 9.0552], [11.593, 0.4244, 6.7126], [4.3601, -1.5122, 7.0334], [11.5977, 3.4626, 7.1379], [14.1154, 1.526, 7.4587], [9.08, 3.8835, 9.0552], [16.4683, 0.4244, 6.7126], [9.2354, -1.5122, 7.0334], [8.0543, -4.1057, 7.1379], [10.572, -6.0423, 7.4587], [5.5366, -3.6848, 9.0552], [10.4919, -3.6737, 6.5], [11.6731, -1.9442, 7.6713], [12.8542, -0.2146, 8.8426], [15.3672, -3.6737, 6.5], [16.5484, -1.9442, 7.6713], [17.7295, -0.2146, 8.8426], [9.16, 3.8946, 6.5], [10.3412, 5.6241, 7.6713], [3.1036, -0.2146, 8.8426], [5.6166, -3.6737, 6.5], [6.7978, -1.9442, 7.6713], [7.9789, -0.2146, 8.8426], [12.9316, -5.6363, 9.333], [10.4149, -0.611, 9.4348], [12.938, -2.5855, 9.7186], [12.9227, -0.1578, 11.4086], [10.4952, -2.144, 11.5933], [14.1145, -4.684, 11.5836], [11.7423, -6.6561, 12.2861], [12.4412, -4.2449, 13.8802], [3.0217, 1.2023, 13.7827], [11.9253, -1.1245, 13.9376], [15.7739, -4.0724, 13.6781], [6.756, 1.948, 9.3931], [15.3082, -0.6139, 9.4281], [6.7203, 4.9494, 9.765], [17.7899, -0.3176, 11.3671], [15.3574, -2.1342, 11.6075], [7.939, 2.6307, 11.9516], [5.5374, 0.8095, 12.011], [6.5384, 1.8976, 14.391], [9.0069, 1.2397, 14.3818], [16.4443, -1.3587, 14.0607], [8.1528, 4.2111, 14.2506], [11.5892, 1.9193, 9.3539], [9.0917, 6.9323, 9.4499], [11.6077, 4.9798, 9.7253], [2.9782, -0.2243, 11.3484], [9.0582, 5.3547, 11.6028], [12.7983, 2.9391, 11.6008], [10.5134, 0.8861, 12.1183], [10.5966, 3.2819, 13.7407], [12.6535, 1.6171, 13.9538], [1.8468, -1.2384, 13.8937], [13.1439, 4.3159, 14.0895], [16.5103, 1.9443, 9.3119], [5.5531, -0.6156, 9.4115], [8.0722, -2.5775, 9.78], [8.0732, -0.3026, 11.3808], [5.6257, -2.0834, 11.6036], [9.2188, -4.7446, 11.6021], [15.4631, 0.8951, 11.8931], [6.9634, -4.6349, 13.7029], [9.058, -6.3983, 13.8137], [6.9007, -0.7831, 13.8547], [9.7904, -3.5938, 13.9975], [4.3036, 1.5159, 9.9501], [11.6812, -4.3423, 11.272], [12.9587, -2.4938, 12.1503], [14.2998, -0.0882, 13.7544], [9.1585, 1.5233, 10.0249], [5.5098, 3.1879, 11.198], [6.685, 4.8999, 12.3411], [7.8246, 6.6882, 13.5902], [14.0579, 1.5468, 9.9517], [10.3442, 3.2492, 11.1558], [11.5713, 5.0308, 12.2213], [4.3905, -0.8417, 13.5256], [10.5598, -6.0599, 9.9953], [6.8311, -4.2686, 11.1498], [8.035, -2.6031, 12.4409], [9.4655, -1.0113, 13.5849], [3.081, 5.1701, 14.2543]]}}}}, "for reference, copper's adatom on (111), calculated alike": {"migration barrier, eV": {"r²SCAN": 0.05, "PBEsol": 0.05, "RPBE": 0.05}, "activation energy, with its formation, eV": {"r²SCAN": 0.94, "PBEsol": 0.99, "RPBE": 0.75}}, "doubts": ["Some of these results are doubtful; see the notes after them."], "notes_on_the_results": {"doubts": ["The potential's search left paths untried or unsettled that might be lower.", "In r²SCAN the Al adatom on (211) forms for under 0.15 eV, so in equilibrium this face wouldn't stay as it was cut.", "In r²SCAN the Cu adatom on (211) forms for under 0.15 eV, so in equilibrium this face wouldn't stay as it was cut."]}, "run_times": ["r²SCAN relaxation of the crystal, and its stresses in each functional, in the DFT code (6 atoms): 61 s on 16 vCPUs (AMD EPYC).", "r²SCAN relaxation of the clean face in the DFT code (23 atoms): 17 s on 16 vCPUs (AMD EPYC).", "r²SCAN relaxation, 15 runs (92 to 93 atoms): 58 to 393 s each on 16 vCPUs (AMD EPYC, Intel Xeon, Intel Xeon 6975P-C, Intel Xeon Platinum 8488C).", "r²SCAN single point, with a search for lower electronic states, in the DFT code, 3 runs (92 to 93 atoms): 21 to 28 s each on one H100.", "PBEsol single point, with a search for lower electronic states, in the DFT code, 4 runs (92 to 93 atoms): 13 to 17 s each on one H100.", "RPBE single point, with a search for lower electronic states, in the DFT code, 3 runs (92 to 93 atoms): 17 to 21 s each on one H100.", "r²SCAN vibrations in the DFT code (92 atoms): 133 s on one H100.", "search for forms and paths on a learned potential (93 atoms): 2,256 s on 16 vCPUs (Intel Xeon).", "r²SCAN single points on proposed structures in the DFT code, 8 runs (93 atoms): 169 to 425 s each on 16 vCPUs (AMD EPYC, Intel Xeon, Intel Xeon 6975P-C).", "r²SCAN climbing-image elastic band in the DFT code, 7 runs (93 atoms): 562 to 2,736 s each on 16 vCPUs (Intel Xeon, Intel Xeon 6975P-C).", "r²SCAN climbing-image elastic band in the DFT code, 13 runs (93 atoms): 23 to 67 s each on one H100.", "r²SCAN relaxation, 7 runs (93 atoms): 10 to 17 s each on one H100.", "r²SCAN single point, with a search for lower electronic states, in the DFT code, 21 runs (93 atoms): 214 to 804 s each on 16 vCPUs (AMD EPYC, AMD EPYC 9755, Intel Xeon, Intel Xeon 6975P-C, Intel Xeon Platinum 8488C).", "PBEsol single point, with a search for lower electronic states, in the DFT code, 20 runs (93 atoms): 71 to 297 s each on 16 vCPUs (AMD EPYC, AMD EPYC 9755, Intel Xeon, Intel Xeon 6975P-C).", "RPBE single point, with a search for lower electronic states, in the DFT code, 21 runs (93 atoms): 83 to 325 s each on 16 vCPUs (AMD EPYC, AMD EPYC 9755, AMD EPYC 9R45, Intel Xeon, Intel Xeon 6975P-C, Intel Xeon Platinum 8488C).", "r²SCAN vibrations, for some of the atoms, in the DFT code, 20 runs (93 atoms): 124 to 149 s each on one H100.", "search for forms and paths on a learned potential (93 atoms): 2,459 s on 32 vCPUs (Intel Xeon).", "r²SCAN single points on proposed structures in the DFT code, 2 runs (93 atoms): 16 to 21 s each on one H100."]}